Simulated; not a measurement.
{"title": "A matched pair for the selective deposition of HfO₂: HfCl₄, with aniline as the inhibitor, on Cu(111) and on H-terminated Si₃N₄", "precursor": "HfCl₄ [hafnium tetrachloride]", "inhibitor": "aniline", "co-reactant": "H₂O [water]", "series": ["Selective deposition: HfCl₄ [hafnium tetrachloride], after aniline, on two surfaces. The first is bare Cu(111), and the second is each member in turn"], "method": "Plane-wave PAW DFT, on periodic slabs. Learned potentials quenched any glass and proposed the poses and paths, and r²SCAN+rVV10 refined the lowest, so it gives the structures, bond lengths and charges. The other functionals' energies are single points on those structures, with hybrids only where the slab has a gap. A lower pose or path may exist, and only a few sorts of first reaction were searched. On a layer those were up to three sorts at what is left of the surface, and one attack on the inhibitor.", "known_errors": "Such calculations failed our test of whether they predict a measured selectivity. A kinetic rule, which we fixed beforehand, turned their energies into a call of growth on one surface, on the other, or with no selectivity. It was right for 22 of 50 published cases (44%), where always saying “no selectivity” is right for 25. Of the 25 selective cases it got 6 and had 3 backwards, and it called 9 of the other 25 selective. Where all the functionals agreed it was right for 19 of 38. On 24 further cases it got 11, as does that same guess. This tests the slabs, the energies and that rule together, and says nothing of any one energy's accuracy. The simpler comparisons of rates that are given here weren't tested themselves, and neither they nor the methods' agreement should be read as a forecast of whether or where a film grows. Each surface is one small, ideal patch, which is taken to stay as it is. A rate is that of the most reactive site that was found, however scarce, so a face with few such sites can seem as reactive as one with many. Steps, grain boundaries, dirt, later reactions, the precursor's decomposition in the gas and the growth of nuclei are left out, so a ratio of first steps' rates isn't a film's selectivity. This method's transition states missed our check against measurements: r²SCAN+rVV10 put 18 of 19, mostly of small molecules on silicon and metals, lower against the gas than experiments do, and was off by 0.38 eV on average (76% of their mean size, or 3.7 decades in a rate at 250 °C), and rev-vdW-DF2 by 0.30 eV (59%). A second check judged r²SCAN+rVV10's mean errors by pass marks that we fixed beforehand. Its measurements are mostly of small molecules, and its desorptions mostly of weakly bound ones, near 200 K. The 55 free-energy barriers to desorption from metals were 22% off, mostly too high, which passes, but is no better than guessing one value for all (rev-vdW-DF2 was 30% off, mostly too low, and misses). Without Au and Ag r²SCAN+rVV10's error is 32%, which would miss. The 31 on bare oxides and graphite were 18% off, which passes (rev-vdW-DF2 was 29% off, and misses). The 20 prefactors of desorption were 1.5 decades off, mostly too high, which only just passes, but is no better than guessing one value for all. The 16 free-energy barriers to a first reaction on metals were 26% off, mostly too low, which misses (rev-vdW-DF2 was 26% off, mostly too low, and misses). The 14 free-energy barriers to a layer's decomposition on metals were 51% off, mostly too high, which misses, and is no better than guessing one value for all (rev-vdW-DF2 was 50% off, and misses). The worst was four times too high, in a perfect layer that left its fragments no free site, and 3 more layers gave no value. The 10 chances that a precursor reacts at a collision were 4.2 decades off, too high in 8, which misses, and is no better than guessing one value for all (rev-vdW-DF2 was 4.0 decades off, too high in 8, and misses). About half of those references are our estimates from the dose that saturates a face, whereas the calculation is for its best site. The 12 chances that H₂ or CH₄ reacts at a collision with a metal were 1.6 decades off, too high in 12, which passes (rev-vdW-DF2 was 1.0 decades off, too high in 10, and passes). The 43 full layers' densities were 27% off, which misses. On metals the outcome was right for 42 of 43 molecules that react on heating, and 18 of 27 that leave whole, which misses. Another 5 of its slowest cases hadn't ended. No rate was checked for a precursor of Mo, Ru or Hf, on a native oxide, or for any precursor on a layer.", "definitions": "Energies are electronic ones, in eV, with no zero-point term. A binding energy, a top and a reaction energy count from the surface and the molecule apart, and are negative where they lie lower. A reaction's top is its highest saddle, or what stands in for one, and its products may lie higher still. Its barrier is that top above the whole molecule's bound state, as it's given. No barrier was searched between that state and the gas or a path's start, so the desorption barrier is taken as the binding's size. A reaction's values are those of the site where its path was followed, and its product may lie lower at another. A table of the fastest reaction's rates takes each method's own fastest at each temperature. But on a layer each reaction's way in from the gas was followed too, and gives the top where it's the harder step. A layer's loss counts from the intact layer, with any co-reactant apart. It's that of one of the better-held molecules, so a weaker one may go sooner, and the last ones later. A method that has no value for it is given r²SCAN+rVV10's in the fates. Those and the uptakes are a freshly dosed layer's, before any co-reactant. A star marks what is bound to the surface, and ·H a molecule or ligand that has taken up a hydrogen.", "rates": {"about": "Rates are by transition-state theory, from each named method's energies on r²SCAN+rVV10's structures, with a value for each temperature. The spread is the range of the methods' logarithms. rev-vdW-DF2 and optB88-vdW are close kin, so their agreement shows little. Gases are ideal, with their translation, rigid rotation, symmetry number and spin. Calculated vibrations are r²SCAN+rVV10's harmonic ones, of the whole molecule and of the surface's light atoms that it engages. A small imaginary one counts as real, and any under 50 cm⁻¹ is raised to that. Vibrations from the clean face are r²SCAN+rVV10's harmonic ones for the same sort of state without the inhibitor, so they leave out any entropy that crowding takes. Estimated vibrations come from a rule of ours, which turns a gas's rigid motions into soft vibrations and is fitted to calculated ones, so their prefactors are only typical ones. On 919 calculated states, most of them outside that fit, it misses the free energy's thermal part by 12% on average (about 13-fold in a rate at 280 °C), and by far more with bulky ligands, so it's shifted to match a like calculated state where there is one. Every site is taken to cover 0.2 nm², to match the calculated one, to ignore its neighbours and to trap each molecule that strikes it while it's empty. Desorption follows from that by detailed balance. “At once” marks a constant over kT/h, about 10¹³ s⁻¹, where this theory fails and no spread is given. A reaction's rate is how fast an unreacted site is converted for good, if that were its only reaction. A product can fall back until its by-product leaves, or until a further step uses it up, which is assumed to take a second. Only the time that a site spends unreacted is counted, so a rate can exceed that step's. A layer's group that leaves as a molecule counts as lost only once it's in the gas. An H atom that splits off an arriving molecule on a metal is assumed not to return. The rate includes the wait for a molecule, so it can't exceed the collisions, and methods that all reach that limit may still differ on the barrier. Tunnelling, other conformers and a weakly bound molecule's free gliding are left out, so the spread isn't the whole error. These are single steps on an ideal face, and not rates of growth.", "celsius": [150, 250, 350], "pressures_Pa": {"precursor": 10, "inhibitor": 100, "co-reactant": 100}}, "surfaces": {"Cu(111)": {"is": "bare Cu(111)", "work_function_eV": {"r²SCAN+rVV10": 4.93}}, "H-terminated Si₃N₄": {"is": "β-Si₃N₄(0001) with 6.0 Si–H and 6.0 NH per nm²", "note": "The crystal's own narrow channels run straight through the slab, to its held back.", "slab's_band_edges_from_the_vacuum_eV": {"r²SCAN+rVV10": {"highest_filled": -5.17, "lowest_empty": -0.59}, "HSE06-D3(BJ)": {"highest_filled": -5.73, "lowest_empty": -0.74}}}}, "precursor_on_the_clean_surfaces": {"Cu(111)": {"cell": "0.88 nm², 64 atoms before the gas, 4×4 k-points and 510 eV", "whole_molecule": {"held_by": "4 bonds between its Hf and the face's Cu and 3 bonds between its Cl and the face's Cu", "shortest_distances_Å": {"its Hf to the face's Cu": 2.51, "its Cl to the face's Cu": 2.43}, "its_most_stretched_bond": "Hf–Cl, by 8%", "bader_charge_of_the_bound_molecule_e": -0.3, "binding_energy_eV": {"r²SCAN+rVV10": -1.24, "rev-vdW-DF2": -0.72, "optB88-vdW": -0.78, "spread": "0.52 eV (42%)"}, "vibrations": "calculated", "desorption": {"log10_prefactor_per_second_at_250_C": 16.5, "log10_rate_constant_per_second": {"r²SCAN+rVV10": [3.0, 5.6, 7.4], "rev-vdW-DF2": [9.2, 10.6, 11.6], "optB88-vdW": [8.5, 10.1, 11.1], "spread": [6.2, 5.0, 4.2]}}}, "fastest_reaction_by_r²SCAN+rVV10_at_250_C": {"equation": "HfCl₄ → HfCl₃* + Cl*", "doubts": ["Some of these results are doubtful; see the notes after them."], "sort": "scission of its Hf–Cl bond", "lengths_at_its_top_Å": {"Hf–Cl, parting": 2.95}, "bader_charge_of_the_gas's_atoms_at_its_end_e": -0.21, "reaction_energy_eV": {"r²SCAN+rVV10": -1.19, "rev-vdW-DF2": -0.71, "optB88-vdW": -0.77, "spread": "0.48 eV (40%)"}, "vibrations": "calculated", "log10_prefactor_per_second_at_250_C": 12.8, "notes_on_the_results": {"doubts": ["By r²SCAN+rVV10 at 250 °C its product mostly falls back, so its rate rests on the assumed further step, and would be higher if that is quicker, as when its parts move apart on the metal or one of them desorbs."]}}}, "H-terminated Si₃N₄": {"cell": "1.50 nm², 141 atoms before the gas, 1×1 k-points and 510 eV", "whole_molecule": {"held_by": "1 hydrogen bond between its Cl and the face's H", "shortest_distances_Å": {"its Cl to the face's H": 2.56}, "bader_charge_of_the_bound_molecule_e": -0.05, "binding_energy_eV": {"r²SCAN+rVV10": -0.66, "optB88-vdW": -0.73, "HSE06-D3(BJ)": -0.89, "ωB97M-V": -0.74}, "vibrations": "calculated", "desorption": {"log10_prefactor_per_second_at_250_C": 16.3, "log10_rate_constant_per_second": {"r²SCAN+rVV10": [9.6, 10.9, 11.8], "rev-vdW-DF2": [10.8, 11.9, 12.6], "optB88-vdW": [8.8, 10.3, 11.2], "HSE06-D3(BJ)": [7.0, 8.8, 10.0], "ωB97M-V": [8.8, 10.2, 11.2], "spread": [3.8, 3.1, 2.6]}}}, "fastest_reaction_by_r²SCAN+rVV10_at_250_C": {"equation": "Si–H* + HfCl₄ → Si–Cl* + HfHCl₃", "sort": "a swap of its Cl for the hydrogen of the face's Si–H", "lengths_at_its_top_Å": {"Si–H, parting": 1.62, "Si–Cl, forming": 2.53, "Hf–H, forming": 1.96}, "reaction_energy_with_the_by_product_in_the_gas_eV": {"r²SCAN+rVV10": 1.05, "rev-vdW-DF2": 1.03, "optB88-vdW": 1.03, "ωB97M-V": 0.92}, "desorption_barrier_of_the_by_product_eV": {"r²SCAN+rVV10": 0.74, "rev-vdW-DF2": 0.61, "optB88-vdW": 0.73, "HSE06-D3(BJ)": 0.91, "ωB97M-V": 0.83, "spread": "0.30 eV (41%)"}, "vibrations": "calculated", "log10_prefactor_per_second_at_250_C": 11.4}, "other_reactions": [{"equation": "N–H* + HfCl₄ → N–HfCl₃* + HCl", "doubts": ["Some of these results are doubtful; see the notes after them."], "r²SCAN+rVV10": {"reaction_energy_with_the_by_product_in_the_gas_eV": 0.28}, "notes_on_the_results": {"doubts": ["Another proposed path, which might be lower, came to nothing in DFT."]}}, {"equation": "Si–H* + HfCl₄ → Si–HfCl₃* + HCl", "r²SCAN+rVV10": {"reaction_energy_with_the_by_product_in_the_gas_eV": 1.73}}]}}, "inhibitor_on_the_clean_surfaces": {"Cu(111)": {"cell": "0.88 nm², 64 atoms before the gas, 4×4 k-points and 510 eV", "whole_molecule": {"held_by": "1 bond between its N and the face's Cu", "shortest_distances_Å": {"its N to the face's Cu": 2.21}, "bader_charge_of_the_bound_molecule_e": 0.06, "binding_energy_eV": {"r²SCAN+rVV10": -1.18, "rev-vdW-DF2": -0.86, "optB88-vdW": -0.96, "spread": "0.32 eV (27%)"}, "vibrations": "calculated", "desorption": {"log10_prefactor_per_second_at_250_C": 17.2, "log10_rate_constant_per_second": {"r²SCAN+rVV10": [4.3, 6.8, 8.4], "rev-vdW-DF2": [8.1, 9.8, 11.0], "optB88-vdW": [6.9, 8.9, 10.2], "spread": [3.8, 3.0, 2.6]}}}, "fastest_reaction_by_r²SCAN+rVV10_at_250_C": {"equation": "aniline → NHPh* + H*, by N–H scission", "doubts": ["Some of these results are doubtful; see the notes after them."], "sort": "scission of its N–H bond", "lengths_at_its_top_Å": {"N–H, parting": 1.62}, "bader_charge_of_the_gas's_atoms_at_its_end_e": -0.78, "reaction_energy_eV": {"r²SCAN+rVV10": -0.78, "rev-vdW-DF2": -0.26, "optB88-vdW": -0.29, "spread": "0.52 eV (67%)"}, "vibrations": "calculated", "log10_prefactor_per_second_at_250_C": 12.5, "notes_on_the_results": {"doubts": ["By r²SCAN+rVV10 at 250 °C its H could return within a second, so its rate holds only if that H is carried off.", "Its reaction energy is that of a lower form of the product, to which no way was calculated."]}}, "other_reactions": [{"equation": "aniline → C₆H₆N* + H*, by C–H scission", "r²SCAN+rVV10": {"reaction_energy_eV": -0.48}}]}, "H-terminated Si₃N₄": {"cell": "1.50 nm², 141 atoms before the gas, 1×1 k-points and 510 eV", "whole_molecule": {"held_by": "1 hydrogen bond between its N and the face's H", "shortest_distances_Å": {"its N to the face's H": 2.13}, "bader_charge_of_the_bound_molecule_e": 0.04, "binding_energy_eV": {"r²SCAN+rVV10": -0.63, "rev-vdW-DF2": -0.6, "optB88-vdW": -0.75, "HSE06-D3(BJ)": -0.75, "ωB97M-V": -0.71, "spread": "0.15 eV (24%)"}, "vibrations": "calculated", "desorption": {"log10_prefactor_per_second_at_250_C": 16.9, "log10_rate_constant_per_second": {"r²SCAN+rVV10": [10.7, 11.9, 12.7], "rev-vdW-DF2": [11.1, 12.3, 13.0], "optB88-vdW": [9.3, 10.8, 11.8], "HSE06-D3(BJ)": [9.3, 10.8, 11.7], "ωB97M-V": [9.8, 11.2, 12.1], "spread": [1.8, 1.5, 1.3]}}}, "fastest_reaction_by_r²SCAN+rVV10_at_250_C": {"equation": "Si–H* + aniline → Si–NHPh* + H₂", "sort": "coupling of its N–H with the face's Si–H, which frees H₂", "lengths_at_its_top_Å": {"Si–H, parting": 1.79, "N–H, parting": 1.26, "H–H, forming": 1.02, "N–Si, forming": 1.96}, "reaction_energy_with_the_by_product_in_the_gas_eV": {"r²SCAN+rVV10": -0.64, "rev-vdW-DF2": -0.59, "optB88-vdW": -0.7, "HSE06-D3(BJ)": -0.67, "ωB97M-V": -0.68, "spread": "0.11 eV (17%)"}, "the_same_with_the_product_settled_to_a_lower_form_which_the_rates_do_not_use_eV": {"r²SCAN+rVV10": -0.75, "rev-vdW-DF2": -0.68, "optB88-vdW": -0.81, "HSE06-D3(BJ)": -0.79, "ωB97M-V": -0.79, "spread": "0.13 eV (17%)"}, "desorption_barrier_of_the_by_product_eV": {"r²SCAN+rVV10": 0.09, "rev-vdW-DF2": 0.09, "optB88-vdW": 0.12, "HSE06-D3(BJ)": 0.11, "ωB97M-V": 0.11, "spread": "0.03 eV"}, "vibrations": "calculated", "log10_prefactor_per_second_at_250_C": 12.2}, "other_reactions": [{"equation": "aniline → NHPh* + H*, by N–H scission, opening one of the face's Si–N bonds", "r²SCAN+rVV10": {"reaction_energy_eV": 1.08}, "notes_on_the_results": {"doubts": ["At 250 °C its product mostly falls back."]}}]}}, "inhibitor_layers": {"Cu(111)": {"form": "a layer of C₆H₆N from aniline, held by N–Cu bonds (aniline → C₆H₆N* + ½ H₂)", "height_Å": 6.4, "bonds_to_the_face": {"N–Cu": {"for_each_molecule": 2.0, "mean_Å": 2.04}}, "share_of_the_face_hidden_from_above": 1.0, "widest_opening_from_above_Å": 0.1, "widest_opening_with_one_missing_Å": 1.8, "energy_of_adding_the_first_eV": {"r²SCAN+rVV10": -0.46, "rev-vdW-DF2": -0.1, "optB88-vdW": -0.18, "spread": "0.36 eV (78%)"}, "loss_by_H₂O": {"equation": "C₆H₆N* + H₂O → aniline + OH*", "doubts": ["Some of these results are doubtful; see the notes after them."], "reaction_energy_with_the_by_product_in_the_gas_eV": {"r²SCAN+rVV10": 0.24, "rev-vdW-DF2": 0.18, "optB88-vdW": 0.34, "spread": "0.16 eV (67%)"}, "the_same_with_the_product_settled_to_a_lower_form_which_the_rates_do_not_use_eV": {"r²SCAN+rVV10": 0.1, "rev-vdW-DF2": 0.03, "optB88-vdW": 0.17, "spread": "0.14 eV (140%)"}, "vibrations": "calculated", "log10_rate_per_molecule_per_second": {"r²SCAN+rVV10": [0.7, 0.9, 1.0], "rev-vdW-DF2": [-0.9, -0.4, 0.0], "optB88-vdW": [-0.5, 0.0, 0.3], "spread": [1.6, 1.3, 1.0]}, "notes_on_the_results": {"doubts": ["The layer is crowded, in that its weakest molecule gains 0.6 eV less than a lone one in r²SCAN+rVV10. Any one molecule's loss can relieve that, so a fast loss may only thin the layer."]}}, "notes_on_the_results": {"doubts": ["At 200 °C, with the inhibitor at 100 Pa and what it gives off at 0.1 Pa, this layer's free energy is about 1.2 eV a cell above that of the clean face, by r²SCAN+rVV10 and a lone molecule's thermal terms. So it would fill only with more of the inhibitor, or less of that gas."]}}, "H-terminated Si₃N₄": {"no_layer": "No layer was built, since by r²SCAN+rVV10 the whole molecule leaves within a second even at 100 °C, and no reaction that was found would leave a lasting product within an hour at 1 kPa and up to 400 °C."}}, "precursor_on_a_layer_with_one_molecule_missing": {"Cu(111)": {"note": "These take the layer as given, though r²SCAN+rVV10 doesn't show it to stay at 350 °C.", "cell": "1.48 nm², with 199 atoms in the slab and its layer, 2×2 k-points and a cutoff of 510 eV", "not_searched": ["The products of scission of its Hf–Cl bond didn't keep their bonds as DFT relaxed them."], "whole_molecule": {"held_by": "no bond or hydrogen bond, going by distances", "shortest_distances_Å": {"its Hf to an inhibitor's H": 3.23}, "height_of_its_Hf_above_the_undisturbed_layer's_highest_heavy_atom_Å": 3.1, "bader_charge_of_the_bound_molecule_e": -0.01, "binding_energy_eV": {"r²SCAN+rVV10": -0.38, "rev-vdW-DF2": -0.32, "optB88-vdW": -0.5, "spread": "0.18 eV (47%)"}, "vibrations": "estimated", "desorption": {"log10_rate_constant_per_second": {"r²SCAN+rVV10": ["at once", "at once", "at once"], "rev-vdW-DF2": ["at once", "at once", "at once"], "optB88-vdW": [11.8, 12.8, "at once"]}}}}}, "run_times": {"about": "Measured hours of all the calculations that this pair draws on, most of which other records share. A card is a GPU.", "programs": ["dft", "dft", "PET-MAD-S 1.6.0", "dft-python", "simple-dftd3 1.7"], "r²SCAN+rVV10": {"core_hours": 940.62}, "rev-vdW-DF2": {"core_hours": 163.28}, "optB88-vdW": {"core_hours": 163.12}, "HSE06-D3(BJ)": {"core_hours": 32.73}, "ωB97M-V": {"core_hours": 139.73}, "searches, and other runs": {"core_hours": 733.8, "card_hours": 0.21}}}